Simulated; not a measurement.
{"formula": "NaTl4Np3O12", "space_group": "I4/mmm", "property": "altermagnetism and spin splitting", "method": {"name": "r²SCAN+U (U = 1 eV on Np)", "program": "dft", "known_error": "Its classing of a given order agreed with a second analysis for all 137 antiferromagnets in our tests, and r²SCAN overstated the largest splitting by 40% in the one metal that we set against photoemission (Yang et al., arXiv:2405.12575)."}, "notes": ["These values belong to the calculated collinear order, which may well not be the real one, and another order would have others.", "The remaining notes are on the crystal's structure and ground state.", "The moments on neptunium are the spins alone, without the orbital moment, which opposes the spin and is usually as large or larger. The real moments on neptunium, and their order, may be quite different, or they may vanish.", "With spin–orbit coupling a gap in r²SCAN+U is usually too narrow, so it needn't be nearer the real one than the gap without.", "r²SCAN+U can choose the wrong magnetic order, or give one to a crystal that really has none.", "With a U, an order of the f orbitals can distort a crystal far more than it really does."], "structure": {"cell": {"a": 8.659, "c": 8.648}, "sites": [["Na", "2a", 0, 0, 0], ["Tl", "8f", 0.25, 0.25, 0.25], ["Np", "2b", 0, 0, 0.5], ["Np", "4c", 0, 0.5, 0], ["O", "4d", 0, 0.5, 0.25], ["O", "4e", 0, 0, 0.2844], ["O", "8i", 0.2844, 0, 0], ["O", "8j", 0.2572, 0.5, 0]], "relaxed_in": "r²SCAN+U (U = 1 eV on Np)", "starting_structure": "a calculated one from the Alexandria database"}, "values": {"is_altermagnet": true, "largest_spin_moment_within_a_sphere_μB": 0.91, "wave_type": "d", "mean_splitting_in_the_top_1_eV_of_filled_states_eV": 0.024, "mean_splitting_in_the_bottom_1_eV_of_empty_states_eV": 0.017, "largest_splitting_in_those_filled_states_eV": 0.203, "is_clearly_below_other_sorts_of_order": false, "best_other_order_less_best_altermagnet_meV_per_magnetic_atom": 0.0}, "ground_state": {"method": "r²SCAN+U", "program": "dft", "energy_above_hull_meV_per_atom": 23, "magnetic_order": "antiferromagnetic"}, "notes_on_the_results": {"notes": ["In the calculated order, spins are opposed in all of the Np2–Np2 pairs at 4.32 Å and in all at 6.12 Å. An element's sites are numbered as they come in the structure. The real crystal's pattern can be another.", "It is an altermagnet, of d-wave type. No translation or inversion takes one spin's atoms to the other's, but a fourfold rotation does. So the two spins' bands are split, with a sign that changes across two surfaces through Γ. Of the orders that were searched, the best that isn't an altermagnet lies within 0.5 meV per magnetic atom of it, which is too close to rank. That compares the best order of each sort on the structure and k-points of the search's rougher runs, and so leaves out what each gains by relaxing. An order that alternates from cell to cell is no altermagnet. For each of the 3 distinct ways to double the cell, the one that is most like this order was also run, with no atom moved from this order's own relaxed structure. The lowest of those, which alternates across the (100) planes, lies within 0.5 meV per magnetic atom of it, which is too close to rank. The energy that is given for the best other order counts the lowest of the doubled cells too.", "The splittings leave out spin–orbit coupling, and are between each band and the same band of the other spin at its k-point. A mean splitting is over a mesh of 251 k-points that is skewed to keep off the planes where symmetry allows no splitting. The largest splitting found in the top 1 eV of the filled states is 0.20 eV, between −0.60 and −0.40 eV from the valence top, at the zone-boundary point k = (0.5, 0, 0.5). Bands are paired in order of energy, which understates a splitting where they cross. Here k is in the reciprocal axes of the conventional cell.", "Its class and wave type belong to the distorted crystal, and can be others in space group Im-3m, with which the relaxation began.", "The remaining notes are on the crystal's structure and ground state.", "The crystal's relaxation began in space group Im-3m with 20 atoms in the primitive cell, and didn't keep that symmetry."]}, "run_times": {"this_property": ["r²SCAN+U single point with band energies (20 atoms, 5×5×5 k-mesh, bands at 125 k-points, spin-polarised): 63 s on 16 vCPUs (Intel Xeon).", "r²SCAN+U single point (20 atoms, 4×4×4 k-mesh, spin-polarised): 65 s on 4 vCPUs (AMD EPYC).", "r²SCAN+U single point, 3 runs (40 atoms, 32 k-points, spin-polarised): 88 s to 2.6 min each on 16 vCPUs (Intel Xeon), summing to 6.2 min.", "Together these used 2.0 vCPU-hours."]}}